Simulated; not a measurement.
{"formula": "Rb2BaPt2(CN)8", "space_group": "P4/mmm", "property": "electric field gradients and quadrupole couplings", "method": {"name": "r²SCAN", "program": "dft", "known_error": "In our tests on 74 crystals, 83 quadrupole couplings of various elements lay typically 10% from the measured ones, and within 25% four times in five, though small ones can be far off."}, "notes": ["The gradients are for atoms at rest. Vzz is the tensor's principal value of largest size. A coupling is the size of eQVzz/h, for the isotope's tabulated quadrupole moment Q (Stone, IAEA, INDC(NDS)-0833, 2021).", "Spin–orbit coupling is left out, which can move the gradients at and beside Pt. In our tests it moved some heavy elements' by next to nothing, and Bi's in Bi₂Se₃ by over half.", "The remaining notes are on the crystal's structure and ground state.", "The gap in r²SCAN is typically 20 to 30% too narrow, by our tests.", "With spin–orbit coupling a gap in r²SCAN is usually too narrow, so it needn't be nearer the real one than the gap without."], "structure": {"cell": {"a": 7.819, "c": 6.968}, "sites": [["Rb", "2e", 0, 0.5, 0.5], ["Ba", "1a", 0, 0, 0], ["Pt", "2h", 0.5, 0.5, 0.2443], ["C", "8r", 0.3211, 0.3211, 0.2414], ["N", "8r", 0.216, 0.216, 0.2383]], "relaxed_in": "r²SCAN", "starting_structure": "a measured one from the Crystallography Open Database"}, "values": {"sites": {"Rb": {"Vzz_1e21_V_per_m2": -2.07, "asymmetry": 0.01, "isotope": "87Rb", "quadrupole_coupling_size_MHz": 6.67, "highest_NQR_line_MHz": 3.33}, "Ba": {"Vzz_1e21_V_per_m2": -3.55, "asymmetry": 0.0, "isotope": "137Ba", "quadrupole_coupling_size_MHz": 20.3, "highest_NQR_line_MHz": 10.1}, "Pt": {"Vzz_1e21_V_per_m2": null}, "C": {"Vzz_1e21_V_per_m2": -5.38, "asymmetry": 0.04}, "N": {"Vzz_1e21_V_per_m2": -7.54, "asymmetry": 0.02, "Vzz_axis": "at right angles to c (towards a neighbouring C)", "isotope": "14N", "quadrupole_coupling_size_MHz": 3.73, "highest_NQR_line_MHz": 2.81}}}, "ground_state": {"method": "r²SCAN", "program": "dft", "energy_above_hull_meV_per_atom": 39, "magnetic_order": "none"}, "notes_on_the_results": {"notes": ["In 10²¹ V/m², Vzz comes out as +56.6 (asymmetry 0.00) at Pt. That isn't given as a value, since it's what is left of large parts that cancel, on which our codes have disagreed.", "Among the atoms of N, Vzz lies along 4 different directions.", "By Löwdin's projections, N's p orbital along the axis of Vzz holds 1.46 electrons, and the two across it 1.17 each on average. These counts move charge from anions to cations, so they compare only between sites with like neighbours, and to about 0.03 electron. In our tests such counts followed large changes of a gradient, but not always those of about 10%."]}, "run_times": {"this_property": ["r²SCAN single point with electric field gradients (21 atoms, 96 k-points): 17 s on 4 vCPUs (AMD EPYC).", "r²SCAN single point (21 atoms, 96 k-points): 27 s on 4 vCPUs (AMD EPYC).", "Together these used 2.9 vCPU-minutes."]}}